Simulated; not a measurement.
{"reaction": "Ti(NHEt)(NMe2)3 → Ti(NMe2)3 + NHEt", "what": "Loss of NHEt from tris(dimethylamido)(ethylamido)titanium as a radical, in the gas", "ligands": {"NHEt": "ethylamido", "NMe2": "dimethylamido"}, "about": "Each species is calculated as one uncharged molecule in vacuum, in its lowest form found, whatever its form in a real solid, liquid or vapour. Molecules are chosen to fill series, and some have never been made.", "series": ["Loss of NHEt from M(NHEt)(NMe2)3 as a radical, in the gas", "Loss of X from Ti(NMe2)3X as a radical, in the gas"], "method": {"program": "The DFT code, in Gaussian basis sets, with all electrons and scalar relativity (X2C).", "structures": "Shapes, conformers and spins were searched with the learned potential OrbMol-v2. The lowest few of each spin were then relaxed in PBE0-D3(BJ), which also gave the harmonic vibrations. That used x2c-TZVPPall on C and H, and the energies' basis on other atoms.", "energies": "Single points on those structures, each with a search for lower electronic states, in x2c-TZVPPall (quadruple zeta from K on) with added diffuse functions, and with no counterpoise correction. Open shells are unrestricted, and so is a singlet where that lowers it. Each species has the spin that is lowest in ωB97M-V, which is the main method. ωB97M(2) is a double hybrid. Its second-order term can fail badly for a partly filled d shell, above all in the first row.", "CCSD(T)": "On restricted Hartree–Fock orbitals, in x2c-TZVPPall, plus MP2's change on going to x2c-QZVPPall with added diffuse functions. Hf to Hg instead have cc-pwCVTZ-PP and cc-pwCVQZ-PP, with core potentials. The valence is correlated, with any shells just under it, and the rest is frozen. It isn't extrapolated to a complete basis.", "thermal_terms": "An ideal gas at 1 bar, of rigid rotors with PBE0-D3(BJ)'s unscaled harmonic vibrations. The entropy of modes under about 100 cm⁻¹ is damped by Grimme's formula. Only one conformer counts, so entropies and free energies of floppy molecules are rough. All the methods share these terms, and the spin–orbit shift.", "charges_and_bond_orders": "Intrinsic charges and spin populations come from the DFT code's own form of intrinsic atomic orbitals, and bond orders are Wiberg–Mayer indices in similar orbitals.", "spin_orbit_coupling": "Only degenerate radicals' first-order lowering is counted, from their PBE0 orbitals, or for a free atom from the DFT code's built-in PBE atom."}, "check_against_measurements": "This reaction counts as unchecked, as the check had too few cases like it. On 30 measured transition metals' bond enthalpies (nearly all to F, Cl or methyl, and none of them to Zr or Hf), ωB97M-V is off by a mean of 18 kJ/mol (4.8%), and passes the marks that were set beforehand.", "check_of_the_search": "Of 139 random reactions that were searched again, with 2.5 times the effort and other random starts, 0 of 263 species and 2 of 32 saddles came out over 4 kJ/mol lower. The largest fall in a barrier was 41 kJ/mol (13%). The reaction enthalpies moved by a mean of 0.1 kJ/mol (0.04%). That leaves out 1 whose repeat hadn't ended.", "doubts": ["Some of these results are doubtful; see the notes after them."], "products_less_reactants": {"enthalpy_at_298_K_kJ_per_mol": {"ωB97M-V": 338.1, "PBE0-D3(BJ)": 337.2, "r²SCAN-D4": 346.1, "ωB97M(2)": 361.9, "CCSD(T)": 369.1}, "agreement": "The 5 values agree on its sign. They span 32 kJ/mol, or 9% of ωB97M-V's.", "its_parts_kJ_per_mol": {"ωB97M-V electronic energy": 349.2, "spin–orbit shift": 0.0, "PBE0-D3(BJ) zero-point energy": -11.8, "heating to 298 K": 0.7}, "PBE0-D3(BJ)_entropy_at_298_K_J_per_mol_K": 177, "ωB97M-V_Gibbs_energy_at_1_bar_kJ_per_mol": {"298 K": 285, "500 K": 247, "700 K": 209}, "D3(BJ)_dispersion's_part_of_PBE0's_value_kJ_per_mol": 21.8}, "the_broken_bond_in_PBE0-D3(BJ)": {"ligand": "NHEt", "distances_Å": {"Ti–N": 1.913}, "bond_order": 0.94, "relaxed_force_constant_N_per_m": 287, "ligand's_intrinsic_charge_e": -0.38, "ligand's_Bader_charge_e": -0.56, "electronic_energy_to_part_the_unrelaxed_fragments_kJ_per_mol": 385, "their_relaxation_afterwards_kJ_per_mol": {"the rest": -31, "the ligand": -6}}, "ceilings_on_the_rate": {"method": "A rough ceiling, as no path was searched: the equilibrium constant, times the rate at which the two products would rejoin if every collision of hard spheres 5 Å across did so, and at most kT/h. A barrier to rejoining, a change of spin or the need to line up makes the real rate lower, perhaps by powers of ten. It's the forward rate alone, in the high-pressure limit, so a small molecule at a reactor's pressure can be far slower, and a surface far faster. The rates aren't checked against measurements, and an error of 10 kJ/mol changes one 8-fold at 300 °C. The methods share their entropies, whose error can be tenfold too, and isn't in the spread.", "200 °C": {"log10_of_the_rate_per_s": {"ωB97M-V": -18.0, "PBE0-D3(BJ)": -17.9, "r²SCAN-D4": -18.9, "ωB97M(2)": -20.7, "CCSD(T)": -21.5}, "spread_across_methods_in_powers_of_ten": 3.5, "in_ωB97M-V": {"set_by": "the products' parting", "ΔH_kJ_per_mol": 336, "log10_of_the_prefactor_of_exp(−ΔH/RT)_per_s": 19.1}}, "300 °C": {"log10_of_the_rate_per_s": {"ωB97M-V": -11.5, "PBE0-D3(BJ)": -11.4, "r²SCAN-D4": -12.2, "ωB97M(2)": -13.6, "CCSD(T)": -14.3}, "spread_across_methods_in_powers_of_ten": 2.9, "in_ωB97M-V": {"set_by": "the products' parting", "ΔH_kJ_per_mol": 335, "log10_of_the_prefactor_of_exp(−ΔH/RT)_per_s": 19.1}}, "400 °C": {"log10_of_the_rate_per_s": {"ωB97M-V": -6.9, "PBE0-D3(BJ)": -6.8, "r²SCAN-D4": -7.5, "ωB97M(2)": -8.7, "CCSD(T)": -9.3}, "spread_across_methods_in_powers_of_ten": 2.5, "in_ωB97M-V": {"set_by": "the products' parting", "ΔH_kJ_per_mol": 334, "log10_of_the_prefactor_of_exp(−ΔH/RT)_per_s": 19.0}}}, "species": [{"species": "Ti(NHEt)(NMe2)3", "name": "tris(dimethylamido)(ethylamido)titanium", "formula": "C8H24N4Ti", "spin": "singlet", "starts_relaxed": {"by the learned potential": 40, "by DFT, until clearly higher": 2}, "in_PBE0-D3(BJ)": {"bonds_to_the_centre": [{"ligand": "NHEt", "count": 1, "distances_Å": {"Ti–N": 1.913}, "bond_order": 0.94, "relaxed_force_constant_N_per_m": 287, "ligand's_intrinsic_charge_e": -0.38}, {"ligand": "NMe2", "count": 3, "distances_Å": {"Ti–N": 1.895}, "bond_order": 0.98, "relaxed_force_constant_N_per_m": 304, "ligand's_intrinsic_charge_e": -0.31}], "angles_degrees": {"N–Ti–N": [106, 109, 110, 111]}, "centre's_charge_e": {"intrinsic": 1.33, "Bader": 2.12}, "dipole_moment_D": 0.42, "highest_filled_level_eV": -5.82, "orbital_gap_eV": 5.41, "zero_point_energy_kJ_per_mol": 856.8, "entropy_at_298_K_J_per_mol_K": 616, "strongest_harmonic_infrared_bands_[cm⁻¹,km/mol]": [[640, 131], [991, 389], [2966, 692], [2972, 141], [3000, 284]], "atoms_Å": "Ti 0.000 0.000 0.000; C -0.213 3.433 -2.231; C 0.710 2.294 -1.829; N 0.454 1.791 -0.499; H -0.102 4.278 -1.546; H -1.255 3.112 -2.201; H 0.012 3.788 -3.240; H 0.588 1.467 -2.538; H 1.754 2.626 -1.933; H 0.515 2.530 0.190; C -2.293 0.017 -1.692; N -1.115 -0.737 -1.343; C -0.966 -1.932 -2.127; H -2.369 0.923 -1.083; H -2.281 0.328 -2.747; H -3.211 -0.567 -1.533; H -0.062 -2.465 -1.834; H -0.899 -1.706 -3.201; H -1.822 -2.610 -1.995; C 1.749 -2.185 1.010; N 1.544 -1.109 0.076; C 2.679 -0.908 -0.785; H 0.881 -2.300 1.662; H 2.631 -2.011 1.644; H 1.910 -3.142 0.492; H 3.587 -0.668 -0.213; H 2.501 -0.084 -1.479; H 2.897 -1.807 -1.381; C -2.195 -0.475 2.067; N -0.888 -0.037 1.671; C -0.109 0.508 2.754; H -2.738 -0.873 1.209; H -2.787 0.346 2.496; H -2.142 -1.267 2.829; H 0.038 -0.224 3.561; H -0.581 1.398 3.194; H 0.888 0.804 2.406"}}, {"species": "Ti(NMe2)3", "name": "tris(dimethylamido)titanium", "formula": "C6H18N3Ti", "spin": "doublet", "⟨S²⟩_in_ωB97M-V": 0.754, "starts_relaxed": {"by the learned potential": 32, "by DFT, until clearly higher": 1}, "in_PBE0-D3(BJ)": {"bonds_to_the_centre": [{"ligand": "NMe2", "count": 3, "distances_Å": {"Ti–N": 1.912}, "bond_order": 0.94, "relaxed_force_constant_N_per_m": 294, "ligand's_intrinsic_charge_e": -0.37}], "angles_degrees": {"N–Ti–N": [120]}, "centre's_charge_e": {"intrinsic": 1.12, "Bader": 1.73}, "centre's_intrinsic_spin_population": 1.11, "dipole_moment_D": 0.0, "highest_filled_level_eV": -4.65, "orbital_gap_eV": 4.0, "zero_point_energy_kJ_per_mol": 640.9, "entropy_at_298_K_J_per_mol_K": 517, "strongest_harmonic_infrared_bands_[cm⁻¹,km/mol]": [[599, 210], [991, 456], [1292, 172], [2966, 762], [3002, 274]], "atoms_Å": "Ti 0.000 0.000 0.000; C 2.470 1.646 0.042; N 1.031 1.610 0.056; C 0.455 2.928 0.118; H 2.889 0.636 0.031; H 2.859 2.181 -0.837; H 2.869 2.151 0.934; H 0.750 3.463 1.033; H -0.637 2.882 0.096; H 0.770 3.545 -0.736; C -2.789 -0.985 0.243; N -1.807 -0.005 0.630; C -2.342 0.972 1.542; H -2.372 -1.697 -0.473; H -3.659 -0.514 -0.237; H -3.162 -1.555 1.107; H -2.731 0.500 2.455; H -1.574 1.685 1.849; H -3.170 1.542 1.092; C 1.922 -1.640 -1.560; N 0.781 -1.607 -0.683; C 0.298 -2.927 -0.370; H 1.687 -2.147 -2.507; H 2.773 -2.170 -1.108; H 2.254 -0.629 -1.811; H -0.545 -2.882 0.324; H -0.036 -3.466 -1.269; H 1.077 -3.539 0.106"}}, {"species": "NHEt", "name": "ethylaminyl radical", "formula": "C2H6N", "smiles": "CC[NH]", "spin": "doublet", "⟨S²⟩_in_ωB97M-V": 0.754}], "notes_on_the_results": {"doubts": ["ωB97M-V's reaction energy is 31 kJ/mol below CCSD(T)'s 380 (both electronic), so the main value is unsure."]}, "run_times": ["search over shapes, conformers and spins, with the learned potential OrbMol-v2, 3 runs (9 to 37 atoms): 15 to 570 s each on 4 vCPUs (AMD EPYC, Intel Xeon).", "PBE0-D3(BJ) relaxations and vibrations, in the DFT code, 2 runs (28 to 37 atoms): 239 to 947 s each on 16 vCPUs (AMD EPYC).", "single points in four functionals, with PBE0's charges and bond orders, in the DFT code, 2 runs (28 to 37 atoms): 211 to 326 s each on 16 vCPUs (AMD EPYC).", "PBE0-D3(BJ) relaxations and vibrations, in the DFT code (9 atoms): 27 s on 4 vCPUs (AMD EPYC).", "single points in four functionals, with PBE0's charges and bond orders, in the DFT code (9 atoms): 35 s on 4 vCPUs (AMD EPYC).", "CCSD(T) in a triple-zeta basis, and MP2 in a quadruple-zeta one, in the DFT code, 2 runs (28 to 37 atoms): 77 to 116 s each on one H200.", "CCSD(T) in a triple-zeta basis, and MP2 in a quadruple-zeta one, in the DFT code (9 atoms): 43 s on 8 vCPUs (AMD EPYC).", "PBE0-D3(BJ) single points of the two unrelaxed fragments, in the DFT code (28 atoms): 42 s on 8 vCPUs (AMD EPYC)."]}